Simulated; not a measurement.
{"formula": "SmScO3", "space_group": "Pnma", "property": "an insulator's band gap by Slater's half-occupation idea, a semilocal stand-in for GW", "method": {"name": "the DFT-1/2 method, starting from the crystal as relaxed in r²SCAN", "program": "VASP 6.6.1; Quantum ESPRESSO 7.5 for the free atoms' tabulated potentials", "run_in": "PBEsol-1/2", "in_general": "Ferreira, Marques and Teles's method (2008) adds to PBEsol the change in an atom's potential on losing half an electron, cut off to give the widest gap. It is self-consistent, without spin–orbit coupling. Against Tran and Blaha's measured gaps (2017), ours average 0.3 eV too wide for 32 semiconductors (at worst 1.0), and too narrow for five wide-gap oxides (0.5), seven wide-gap halides (1.0), and copper(I) oxide and halides (0.9). Quantum ESPRESSO's atomic code gives that change in the potential, and VASP the levels. Our own scripts trim the change, add it to the PAW data, choose the shells and radii, and find the band edges.", "caveats": ["Its base functional and its rule for d shells were kept here partly because the alternatives overshot measured gaps further, and this crystal may have been among those compared.", "Our PAW files hold the 4f electrons of Sm in the core, as those of a trivalent ion, so its 4f moments and levels are left out unless a method treats that shell by name."]}, "structure": {"cell": {"a": 5.774, "b": 7.966, "c": 5.513}, "sites": [["Sm", "4c", 0.0603, 0.25, 0.4825], ["Sc", "4a", 0, 0, 0], ["O", "4c", 0.4542, 0.25, 0.6167], ["O", "8d", 0.1971, 0.5612, 0.6952]], "relaxed_in": "r²SCAN", "starting_structure": "a measured one from the Crystallography Open Database"}, "values": {"band_gap_in_PBEsol-1/2_in_eV": 6.62, "excess_of_the_least_direct_gap_over_the_band_gap_in_PBEsol-1/2_in_eV": 0}, "notes_on_the_results": {"notes": ["Band gap in PBEsol-1/2, by VASP, on the structure that r²SCAN gave: 6.62 eV, direct, at Γ.", "In plain PBEsol, the valence top's projection on the atoms' orbitals is 95% O p. Half an electron was taken from O 2p.", "The radius was scanned on a coarser k-mesh, where plain PBEsol gives a gap of 4.38 eV. With O 2p's potential cut off at 1.24, 1.45 and 1.70 Å, the gap is 6.26, 6.59 and 6.47 eV, so 1.50 Å was taken, at the peak of a curve through those.", "With the correction, the projection is 96% O p at the valence top, and 81% Sc d and 11% Sm d at the conduction bottom.", "Band gap in r²SCAN itself, by our DFT code in the ground state: 4.99 eV, direct, at Γ."]}, "run_times": {"this_calculation": ["VASP, PBEsol-1/2 ground state and band-edge search, with the coarser runs that choose the correction (20 atoms, 36 k-points): 8.2 min on 16 vCPUs (AMD EPYC)."]}}